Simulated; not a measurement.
{"formula": "BiSb3Te6", "space_group": "R3m", "property": "point defect", "of": {"defect": "Te vacancy", "site": ["Te", "3a", 0, 0, 0.9081]}, "method": {"name": "HSE06 supercell at one k-point, with the atoms held where r²SCAN+rVV10 left them after a search in PBEsol, and corrected for its size", "program": "VASP 6.6.1, with our DFT code for the band gap and the permittivities, and pydefect 0.10.1 for the correction", "known_error": "Seven anion vacancies' levels were 0.5 eV from measured ones on average."}, "notes": ["The remaining notes are on the crystal's structure and ground state.", "The ground state's two gaps alone don't show whether spin–orbit coupling has inverted the bands.", "Without spin–orbit coupling, the gap in r²SCAN+rVV10 of a compound of Pb, Bi or Po can be far wider than the real one, as it is in PbTe and Bi₂Te₃.", "With spin–orbit coupling a gap in r²SCAN+rVV10 is usually too narrow, unless the bands are inverted, so it needn't be nearer the real one than the gap without."], "caution": "Some of these results are doubtful; see the notes after them.", "structure": {"cell": {"a": 4.31, "c": 62.267}, "sites": [["Bi", "3a", 0, 0, 0], ["Sb", "3a", 0, 0, 0.1034], ["Sb", "3a", 0, 0, 0.4999], ["Sb", "3a", 0, 0, 0.6017], ["Te", "3a", 0, 0, 0.1937], ["Te", "3a", 0, 0, 0.2999], ["Te", "3a", 0, 0, 0.4097], ["Te", "3a", 0, 0, 0.6949], ["Te", "3a", 0, 0, 0.8017], ["Te", "3a", 0, 0, 0.9081]], "relaxed_in": "r²SCAN+rVV10", "starting_structure": "a calculated one from the Materials Project"}, "values": {"host_band_gap_eV": 0.54, "stable_charges": [2, 0], "further_charges_may_be_stable": true, "transition_levels": [{"charges": "+2/0", "above_valence_band_eV": 0.42, "below_conduction_band_eV": 0.11}]}, "ground_state": {"method": "r²SCAN+rVV10", "program": "our DFT code", "energy_above_hull_meV_per_atom": 0, "magnetic_order": "none"}, "notes_on_the_results": {"notes": ["Charges from +2 to 0 were calculated, in a supercell of 70 atoms whose images lie 11.4 Å apart. There, at one mean-value k-point, away from Γ, VASP relaxed nine defect structures with PBEsol, and then, with r²SCAN+rVV10, the best at each charge that the defect held. A relaxation stops, often at its first step in the second functional, once it is predicted to gain under 4 meV more in the first or 8 meV in the second, and that gain is counted. One that runs out of steps may have up to 50 meV left. The size correction (after Kumagai and Oba) uses a static permittivity taken as 25 to 195 by axis. In our DFT code's perturbation theory with r²SCAN a polar vibration is too near zero in frequency to fix the permittivity, and that vibration is taken as real and very soft. That functional gives this crystal a direct gap of only 0.40 eV, so the permittivity is a rough one, from a coarse k-mesh that avoids the points of high symmetry. Of three sites it is on the one that is lowest at a charge of +2, by 0.05 and 0.22 eV in PBEsol. Its other charges were started only there, and on another site its levels may differ. Of the six sites that Te has, only three were calculated.", "VASP then ran HSE06 on three of the defect's structures and on the perfect cell, with the atoms held. Those are the states that were stable in r²SCAN or might become so, and the hybrid hasn't tested any other charge. The valence-band top is the perfect cell's highest level, moved by r²SCAN's step from its k-point to the true top, and the gap of 0.5 eV is HSE06's by our DFT code. These values leave out spin–orbit coupling, which narrows the ground state's gap by 0.32 eV.", "As the Fermi level rises through the gap, the defect's charge goes from +2 to 0. (+2/0) lies 0.42 eV above the valence-band top and 0.11 eV below the conduction-band bottom. It takes more than one electron at once, but there the charge +1 lies 0.10 eV higher, so near that a negative U isn't shown. No negative state was found to be stable in the gap.", "Counting from the valence-band top, the study from r²SCAN+rVV10's energies, in the same gap, has (+2/0) at 0.30 eV.", "At a charge of +2, its 3 nearest Sb (at first 3.00 Å away) move about 0.2 Å outwards. At a charge of 0, its 3 nearest Sb (at first 3.00 Å away) move by up to 0.1 Å outwards and 0.3 Å inwards.", "No run was made at a negative charge, since the search stops where PBEsol shows no level of the defect's own for more electrons, so such a state isn't ruled out. Not every starting structure settled in the search for a distortion that traps an electron at a charge of +2, so a lower state at a charge of +1 may have been missed."]}, "run_times": {"this_property": ["Our DFT code, r²SCAN single point, 2 runs (10 atoms): 10 s (49 k-points) and 19 s (169 k-points) on 4 vCPUs (AMD EPYC).", "Our DFT code, r²SCAN single point with band energies, 3 runs (10 atoms): from 10 s (64 k-points, bands at 4 k-points) to 29 s (100 k-points, bands at 48 k-points) on 4 vCPUs, summing to 51 s.", "Our DFT code, HSE06 single point with band energies (10 atoms, 49 k-points, bands at 3 k-points): 89 s on 16 vCPUs (AMD EPYC).", "Our DFT code, r²SCAN DFPT permittivity and Born charges with their ground state (10 atoms, 25 k-points): 1.9 min on 16 vCPUs (AMD EPYC).", "Our DFT code, r²SCAN DFPT Γ-point phonons with their ground state (10 atoms, 25 k-points): 33 min on 4 vCPUs (AMD EPYC 9R45).", "pydefect, finite-size charge corrections, 10 runs: 2 to 4 s each on 4 vCPUs, summing to 27 s.", "Its runs, timed or not, include those on the perfect crystal, and the semilocal search for the defect's structures."]}}